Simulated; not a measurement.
{"formula": "SnO2", "space_group": "P4_2/mnm", "property": "barrier to an ion's migration", "of": {"ion": "O", "charge": -2, "mechanism": "vacancy", "path": "the easiest"}, "method": {"name": "r²SCAN in a supercell, on paths from nudged elastic bands in the learned potential PET-OMat", "program": "The DFT code, with UPET 0.3.1 and ASE 3.30 for the paths", "known_error": "For doubly charged ions in crystals without moments we have compared only four barriers with measurements, which plain r²SCAN missed by 0.1 to 0.3 eV, three of them too low."}, "notes": ["The barrier is the least energy, above the lowest form of one isolated vacancy, at which the hops that were found join into an endless path. The energy to make the vacancy, its binding to other defects, and zero-point motion are left out.", "The potential's own values come from structures that the learned potential PET-OMat relaxed and DFT didn't. The potential was trained on PBE, and has no notion of charge.", "Within one search, any second potential only recalculates the energies, with no atom moved, and its figures aren't given here.", "The search follows a limited number of forms and hops, and can miss a lower path.", "Fixed settings of the search for hops, unless a run says otherwise: BFGS relaxes the defect's forms to 0.015 eV/Å or for 150 steps, whichever comes first. A band starts with 5 to 9 images between its ends, and has springs of 1 eV/Å² and the improved tangent. FIRE moves it to 0.3 eV/Å or for 25 steps, and then, with its top image climbing and looser limits for the others, to 0.04 eV/Å or for 80 steps. A band that passes a resting place is split there. A top image that hasn't settled is then moved on its own, by BFGS. A hop is given up if its ends relax to other places, if over 0.12 eV/Å is left on its top image, or if an atom jumps over 2.2 Å between images. In a larger cell BFGS relaxes each form and saddle to 0.01 eV/Å or for 110 steps, with a saddle kept from moving along its band. Any band still running 120 minutes into the search is stopped, and so is any relaxation at 180 minutes.", "Fixed settings of DFT's correction of a hop: it takes up to 10 quasi-Newton steps, which start from the potential's force constants and move no atom over 0.2 Å. They end once the next is predicted to change the energy by under 0.02 eV, or 0.06 after the last that is allowed, and that change is added. A saddle whose first forces reach 0.15 eV/Å (rms) is also tested by a step off it.", "The values leave out spin–orbit coupling.", "The remaining notes are on the crystal's structure and ground state.", "The gap of an oxide of Zn, Cd, In or tetravalent Sn in r²SCAN is often half the real one."], "caution": "Some of these results are doubtful; see the notes after them.", "structure": {"cell": {"a": 4.76, "c": 3.201}, "sites": [["Sn", "2a", 0, 0, 0], ["O", "4f", 0.3059, 0.3059, 0]], "relaxed_in": "r²SCAN", "starting_structure": "a measured one from the Crystallography Open Database"}, "values": {"barrier_eV": 1.39, "path_crosses_the_crystal": "in all three directions", "hops_calculated_in_DFT": [{"between": "two O sites", "length_Å": 2.92, "saddle_above_the_lowest_form_eV": 1.39}], "neighbours_of_the_moving_ion": {"at_the_limiting_saddle": "2 Sn at 1.97 to 2.22 Å, 1 more Sn at 2.54 Å and 5 O at 2.55 to 2.96 Å", "nearest_other_atom_there": "Sn at 3.04 Å", "nearest_Sn_there_had_they_not_moved": "1.80 to 2.33 Å", "nearest_Sn_when_it_is_on_its_lattice_site": "3 at 2.06 Å"}, "by_the_learned_potential_alone": {"barrier_without_size_correction_eV": 1.99, "energies_along_the_limiting_hop_without_size_correction_eV": [0.02, 0.53, 1.58, 1.99, 1.36, 0.29, 0.0], "limiting_hop_bows_by_Å": 0.4}}, "ground_state": {"method": "r²SCAN", "program": "dft", "energy_above_hull_meV_per_atom": 0, "magnetic_order": "none"}, "notes_on_the_results": {"notes": ["The supercell has 48 atoms and repeats every 9.3 Å, with the crystal's lattice held. The vacancy is made by removing O²⁻, against a uniform background charge, so no polaron goes with it. PET-MAD was tried first, but didn't reach the saddle of a hop that might decide the barrier.", "The barrier isn't corrected for the strain between the defect and its periodic copies, which is often worth 0.1 eV. The potential's correction, from a cell of 288 atoms (15.9 Å), wasn't applied, since the potential is too far from r²SCAN here. By a sum over point charges, the charge's interaction with its copies makes the barrier too high by about 0.9 eV divided by the static permittivity, which wasn't calculated.", "On the potential's vacancy and saddle, r²SCAN found forces of 1.01 eV/Å (rms). Relaxing them in r²SCAN moved atoms by up to 0.38 Å. That took 5 steps for the vacancy and 5 steps for the saddle."]}, "run_times": {"this_property": ["The learned potential PET-MAD, relaxations and nudged elastic bands for a vacancy's hops (47 atoms, at least 3 paths, minima and saddles relaxed again with 287 atoms): 5.6 min on 16 vCPUs (AMD EPYC).", "The learned potential PET-OMat, relaxations and nudged elastic bands for a vacancy's hops (47 atoms, at least 5 paths, minima and saddles relaxed again with 287 atoms): 11 min on 16 vCPUs (AMD EPYC).", "The learned potential PET-OMat, finite-difference Hessian to precondition DFT's steps, 2 runs (47 atoms): 25 to 26 s each on 4 vCPUs (AMD EPYC).", "r²SCAN single point, 13 runs (47 atoms, 1 k-point, charged cell): 18 to 31 s each on 4 vCPUs (Intel Xeon), summing to 5.2 min.", "Together these used 4.8 vCPU-hours."]}}